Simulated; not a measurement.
{"formula": "NiIr5", "space_group": "Cmmm", "property": "optical response and colour of a metal", "method": {"name": "r²SCAN", "program": "dft", "known_error": "In our tests on 21 metals, its reflectance near 633 nm missed the measured one by 4 percentage points in the median, but by 19 to 28 in copper, TiN and AuAl₂, and in an earlier test by 38 in VN."}, "notes": ["The spectrum is that of independent particles, without local fields or spin–orbit coupling. The free electrons' damping isn't calculated, but taken as 0.1 eV. The transitions between bands are smeared by 0.1 eV, and their lifetimes, which would smooth peaks and dips, are left out.", "A reflectance is a flat surface's at normal incidence, and the colour is that of its mirror reflection in daylight. They and ε are means over polarisations. The film is free-standing and has that mean ε, and the sunlight is AM1.5G. The sphere is far smaller than the wavelength, and a value for a range is a mean over photon energy.", "These are the figures of the magnetic order that is given, and can change much with that order. The plasma energy and colour can be far off if the moments are false.", "The lowest plasmon is taken as the first energy at which ε₁ rises through zero with an ε₂ under 2, or under 5 if that zero is sharp.", "The remaining notes are on the crystal's structure and ground state.", "r²SCAN can give a metal moments that are too large, or that the real one lacks, and can choose the wrong order."], "caution": "The crystal's structure or ground state is in some doubt; see the notes after the results.", "values": {"unscreened_plasma_energy_of_free_electrons_eV": 6.35, "least_unscreened_plasma_energy_over_polarisations_eV": 5.54, "polarisation_of_plasmon_and_onset": "along c", "lowest_plasmon_eV": null, "interband_onset_eV": null, "reflectance_percent": {"450 nm": 73, "550 nm": 75, "633 nm": 76, "650 nm": 76}, "permittivity_at_633_nm": {"ε1": -26, "ε2": 39}, "interband_ε2": {"0.5 eV": 203, "0.75 eV": 151, "1 eV": 88, "1.25 eV": 63, "1.5 eV": 51, "2 eV": 37, "3 eV": 18, "5 eV": 6.5}, "plasmonic_quality_−ε1/ε2_at_633_nm": 0.66, "colour_CIELAB": {"L*": 89, "a*": 0, "b*": 1, "C*": 1}, "sunlight_absorbed_by_an_opaque_piece_percent": 22, "daylight_through_a_10_nm_film_percent": 10, "width_of_hyperbolic_range_eV": 0.0, "absorption_of_a_small_sphere_in_water_um2_per_um3": {"400 to 700 nm": 7.4, "700 to 1350 nm": 1.8}, "mean_interband_ε2_from_800_to_2500_nm": 103}, "structure": {"cell": {"a": 3.813, "b": 11.397, "c": 3.793}, "sites": [["Ni", "2a", 0, 0, 0], ["Ir", "2c", 0.5, 0, 0.5], ["Ir", "4i", 0, 0.3311, 0], ["Ir", "4j", 0, 0.1636, 0.5]], "relaxed_in": "r²SCAN", "starting_structure": "a calculated one from the Alexandria database"}, "ground_state": {"method": "r²SCAN", "program": "dft", "energy_above_hull_meV_per_atom": 49, "magnetic_order": "ferromagnetic", "kind_of_order_is_decided_in_this_method": false}, "notes_on_the_results": {"notes": ["The free electrons' plasma energy is 6.35 eV (6.5 along a, 5.5 along b and 6.9 along c). The plasmon is given for light polarised along c, where the crystal conducts best. That polarisation's ε₁ first rises through zero at 7.99 eV, but with an ε₂ of 3.3 that is too damped to count as a plasmon. With such a loss a zero counts only if its width is under a fifth of its energy, and this one's width is more than that energy. That polarisation has no plasmon up to 24 eV.", "For light polarised along c, the ε₂ of the transitions between bands is already over 1 at 0.3 eV, the lowest energy that is looked at, so no onset is given.", "The absorption of a small sphere of it in water has no strong, clear peak between 0.5 and 5 eV, but rises to 54 μm² per μm³ by 5 eV. The sphere's plasmon needs ε₁ near −3.5 and a small ε₂.", "From 7.92 eV to 8 eV, the highest that is looked at, ε₁ is negative for one polarisation and positive for another. But to count as hyperbolic it has to be larger in size than ε₂ in both, and no such range is 0.05 eV wide. Within that stretch it comes nearest at 7.98 eV, where ε is 0.10 + 3.5i along a, −0.10 + 3.4i along b and 0.00 + 3.3i along c.", "The remaining notes are on the crystal's structure and ground state.", "Another structure of this formula, one from Alexandria in space group Pmmn, lies 11 meV per atom below the crystal.", "The magnetic order is undecided, since the lowest states are too close to rank with confidence."]}, "run_times": {"this_property": ["r²SCAN single point with independent-particle optics (6 atoms, 1,536 k-points, 111 bands, k·p interpolation between the k-points, spin-polarised): 82 s on 16 vCPUs (AMD EPYC)."]}}